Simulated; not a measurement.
{"formula": "Ni3Rh2", "space_group": "Immm", "property": "magnetocrystalline anisotropy and orbital moments", "method": {"name": "r²SCAN with spin–orbit coupling, in the projected form, by second variation, summed by tetrahedra", "program": "dft", "known_error": "On 20 ferromagnetic metals in our tests, given their measured structures and orders, it had the measured easy direction for 16 and the anisotropy constant within a factor of two for 10, but another order can reverse its sign. r²SCAN has no unique form for spins that can tilt. On 60 random magnets with small cells, in the DFT code but with smearing, older PAW data and coarser k-meshes, the spin–orbit part in its multicollinear form, which we trust less, differed from the projected form's by a median of 21%, and had the other sign for 6. In the projected form, second variation came within 10% of self-consistent runs for 56 of the 58 of those that had both."}, "notes": ["The anisotropy field is 2K/M, the magnetic hardness is √(K/μ₀M²), and the bound on the energy product is for a coercivity as large as that field.", "The anisotropy is for 0 K, and includes the dipolar energy. We haven't tested the orbital moments against measurements.", "An element's sites are numbered as they come in the structure.", "The remaining notes are on the crystal's structure and ground state.", "r²SCAN can give a metal moments that are too large, or that the real one lacks, and can choose the wrong order."], "caution": "The crystal's structure or ground state is in some doubt; see the notes after the results.", "values": {"anisotropy_constant_MJ_per_m3": 2.91, "anisotropy_energy_meV_per_magnetic_atom": 0.22, "easy_axis": "b", "hard_axis": "a", "direction_is_clear_of_the_k_point_error": true, "anisotropy_field_T": 8.2, "magnetic_hardness_parameter": 2.15, "bound_on_the_energy_product_kJ_per_m3": 157, "spin_magnetisation_T": 0.89, "orbital_moments_μB": {"spins along b": {"Ni1": 0.069, "Ni2": 0.064, "Rh": 0.069}, "spins along c": {"Ni1": 0.058, "Ni2": 0.055, "Rh": 0.068}}}, "structure": {"cell": {"a": 2.602, "b": 3.61, "c": 12.872}, "sites": [["Ni", "2a", 0, 0, 0], ["Ni", "4i", 0, 0, 0.2006], ["Rh", "4i", 0, 0, 0.3968]], "relaxed_in": "r²SCAN", "starting_structure": "a calculated one from the Alexandria database"}, "ground_state": {"method": "r²SCAN", "program": "dft", "energy_above_hull_meV_per_atom": 18, "magnetic_order": "ferromagnetic"}, "notes_on_the_results": {"notes": ["Spin–orbit coupling is added to the collinear state by second variation. In r²SCAN the spin moments within atomic spheres are Ni1 1.00, Ni2 0.98, Rh 0.96 μB. The magnetic atoms are taken to be those of Ni1, Ni2 and Rh.", "The easiest direction is b. Spins along c cost 0.220 meV per magnetic atom more, and along a, the hardest, 0.346. The barrier between the first two is K = 2.91 MJ/m³, to within about 0.16 from the k-points and how they are summed.", "In meV per magnetic atom, the energy along c less that along b is made of +0.216 from spin–orbit coupling in second variation with smearing, +0.004 from removing the smearing and +0.000 from the dipolar fields between the atoms (without a sample's shape). Half the change in each element's spin–orbit energy is Ni +0.045, Rh +0.165. That splits what two elements cause together equally between them, and would add up to the first part if second order were exact.", "Orbital moments are means over a site's atoms, projected on orthogonalised (Löwdin) atomic orbitals, in second variation, and positive where parallel to the atom's spin.", "The dipolar part is summed over the spin density of the run without spin–orbit coupling. It leaves out each atom's field on itself, taking an atom to be all the points that lie nearest to it.", "In its projected form, r²SCAN sees the spin density only along the direction that is being tested, so a tilt of the spins away from that direction has no exchange field.", "The finest k-mesh has 5,400 points. The directions' energies are summed on it by tetrahedra, which have no smearing but converge more slowly with the k-mesh. The density, the spin and orbital moments and the elements' shares have a Gaussian smearing of 0.1 eV. The PAW data and the cutoff, of 528 eV, are the defaults of the DFT code.", "The remaining notes are on the crystal's structure and ground state.", "The ground state leaves out spin–orbit coupling, which is strong on Rh, and can change or remove the moments, and with them the order and any gap."]}, "run_times": {"this_property": ["r²SCAN single point (5 atoms, 675 k-points, spin-polarised): 16 s on 4 vCPUs (Intel Xeon).", "NumPy and SciPy, dipolar sum over the spin density: 2 s on 4 vCPUs (Intel Xeon).", "r²SCAN single point with force-theorem magnetic anisotropy, continued from the converged state (5 atoms, 675 k-points, 5,400-point k-mesh for the non-self-consistent bands, spin-polarised): 1.7 min on 4 vCPUs (Intel Xeon).", "Together these used 8.1 vCPU-minutes."]}}